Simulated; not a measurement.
{"formula": "CsCuPS4", "space_group": "I4/mcm", "property": "orbital make-up of the electronic states", "method": {"name": "r²SCAN+rVV10, with Löwdin's projections of the states", "program": "our DFT code", "known_error": "In our tests on 61 crystals, our DFT code and VASP agreed within 0.05 eV on a centre and 1 point on a share nine times in ten, but another choice of orbitals often changes a share by 10 to 60% of itself, and typically moves a centre by 0.1 eV, or by 0.3 for an early metal's d and 0.7 for a metal's p."}, "notes": ["Our DFT code projects the states on free atoms' orbitals, made orthogonal by Löwdin's method, and our own script averages over energy, so counts and shares are approximate.", "A shell's centre is the mean energy of the middle 80% of its filled states, over all its element's atoms, and its marks are the means around their 10% and 90% points. Its count includes its share of the bonds, so a formally empty shell has one too.", "Energies are from the valence-band top, and states are counted down to −12 eV, or −17 for Cs 5p, P 3p and S 3p. A shell may have gaps between its marks, so its centre is a mean and needn't be a level. Weight in a distant band can pull a mark far out, and the centre too.", "The shares of the highest filled and the lowest empty state are means over any states that are degenerate with them. Those within 0.3 eV can differ, since a flatter band nearby can outweigh that state.", "The rest of the states lies in shells that aren't named, such as most elements' outer s, or in no orbital, as between the atoms. Most metals' empty p shells aren't projected on, so their neighbours' counts and shares take in part of that weight.", "The empty d shell of Cs isn't projected on, so the other atoms' shares take in part of that weight.", "These states are calculated without spin–orbit coupling, which would split Cs 5p.", "The remaining notes are on the crystal's structure and ground state.", "Without a U, the gap in r²SCAN+rVV10 of a compound with moments on an open d shell can be several times too narrow.", "r²SCAN+rVV10 can choose the wrong magnetic order, or give one to a crystal that really has none."], "values": {"filled_shells": {"Cs 5p": {"electrons_per_atom": 6.0, "centre_eV": -8.07, "lower_mark_eV": -8.2, "upper_mark_eV": -7.7}, "Cu 3d": {"electrons_per_atom": 9.5, "centre_eV": -2.82, "lower_mark_eV": -4.3, "upper_mark_eV": -1.6}, "P 3p": {"electrons_per_atom": 2.8, "centre_eV": null, "lower_mark_eV": null, "upper_mark_eV": -4.9}, "S 3p": {"electrons_per_atom": 4.7, "centre_eV": -3.12, "lower_mark_eV": -6.4, "upper_mark_eV": -1.1}}, "shares_within_0.3_eV_of_the_valence_band_top_percent": {"S 3p": 73, "Cu 3d": 22, "P 3p": 1, "the rest": 4}, "shares_within_0.3_eV_of_the_conduction_band_bottom_percent": {"S 3p": 59, "Cu 3d": 34, "P 3p": 1, "the rest": 6}, "shares_of_the_highest_filled_state_percent": {"S 3p": 74, "Cu 3d": 21, "P 3p": 1, "the rest": 4}, "shares_of_the_lowest_empty_state_percent": {"S 3p": 56, "Cu 3d": 36, "P 3p": 1, "the rest": 7}}, "structure": {"cell": {"a": 8.513, "c": 11.994}, "sites": [["Cs", "4a", 0, 0, 0.25], ["Cu", "4d", 0, 0.5, 0], ["P", "4b", 0, 0.5, 0.25], ["S", "16l", 0.1304, 0.6304, 0.1404]], "relaxed_in": "r²SCAN+rVV10", "starting_structure": "a calculated one from the Open Quantum Materials Database"}, "ground_state": {"method": "r²SCAN+rVV10", "program": "our DFT code", "energy_above_hull_meV_per_atom": 38, "magnetic_order": "antiferromagnetic"}, "notes_on_the_results": {"notes": ["Part of P 3p lies far down, among the s bands, which pull its lower mark down to −13.8 eV, and can pull its centre too, which comes out at −8.40 eV, so neither is given as a value.", "The highest energy at which Cs 5p holds most of the states is −7.72 eV, and the next band begins 1.50 eV above that."]}, "run_times": {"this_property": ["Our DFT code, r²SCAN+rVV10 single point with density of states (28 atoms, 48 k-points, 245-point k-mesh for the density of states, spin-polarised): 75 s on 16 vCPUs (Intel Xeon)."]}}